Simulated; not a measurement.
{"fragment": "cyclo[C(CCH)CHCHCHCH]", "formula": "C7H5", "face": "IrAl(110)", "about": "Part of a network of reactions for the thermal atomic layer deposition of IrAl on itself. The slab was cut from the crystal at rev-vdW-DF2's lattice (a = 3.006 Å), and is 6.5 Å thick, with its lowest 50% of atoms held and Al and Ir outermost. In rev-vdW-DF2 it had the lowest surface energy, by only 1 to 3%, of 8 endings of 5 low-index faces that aren't polar, each in its smallest cell, at chemical potentials midway between those of the film's equilibria with its two neighbouring solids. In rev-vdW-DF2's tests of this slab with Cl, CO and an adatom, a finer k-mesh than the energies' moved an energy of adsorption by up to 0.04 eV (2.2%), a wider cell (where the site was the same) by 0.02 eV (1.0%), and more held layers by 0.08 eV (4.1%), where the percentages are of those energies' mean size.", "method": "Plane-wave PAW DFT. rev-vdW-DF2 made the structures and vibrations, from starts that learned potentials proposed, and r²SCAN+rVV10, optB88-vdW and RPBE are single points on those structures. optB88-vdW is close kin to rev-vdW-DF2, so their agreement shows little, and RPBE has no dispersion, so it binds large fragments too weakly. A star marks what is adsorbed. Each fragment is alone in its cell on a clean face, where a film that grows is crowded and rough. Energies are electronic, with no zero-point energy unless they say so. The slab is Al32Ir32, with its lowest 32 atoms held, in a cell of 1.02 nm² by 22.5 Å, with a dipole correction. Its k-mesh is 2×2 shifted for structures and 3×3 for energies, which are extrapolated from a Gaussian smearing of 0.2 eV. Each energy had a search for lower electronic states. rev-vdW-DF2's also tested for a magnet, and the other methods have spin only where it found one. Free molecules and solids were relaxed in rev-vdW-DF2 too, in cells and meshes of their own, and each method has one cutoff for them and the slab. Atoms count as bonded within 1.22 times the sum of their covalent radii plus 0.1 Å, and hollows of different stacking aren't told apart. Wavenumbers are with the slab held still, so by the reduced mass the stretch of a bond to one of its atoms is too low, by up to about half where that atom is much the lighter.", "search": "The learned potential PET-MAD relaxed 112 starts, which were made by docking it at random sites. It then tried 96 changes to the lowest. Another learned potential relaxed 144 more starts. DFT relaxed 5 of the proposed structures.", "known_errors": ["Against 9 binding energies of H, O and small molecules on Ru, Rh and Ir, derived from measurements, the mean absolute error was 0.33 eV (29% of the mean size) in rev-vdW-DF2, 0.49 (43%) in r²SCAN+rVV10, 0.33 (29%) in optB88-vdW and 0.29 (25%) in RPBE. In rev-vdW-DF2, all of them were too strong. RPBE's error is mostly that of NH₃ and two alkanes, which it binds too weakly or not at all. In rev-vdW-DF2, 7 differences between them of over 0.2 eV (0.61 on average) were 25% off, and 100% had the right sign. So rev-vdW-DF2 missed our pass mark (0.2 eV and 25%, with differences under 50% off and 85% right in sign). Trends between faces are barely tested. No measured case had a halogen, a precursor or a large ligand, or was on Mo or a compound.", "A random 75 early fragments were searched again, about three times as hard and from another seed. In rev-vdW-DF2 that found a state over 0.1 eV lower (3% of a mean formation energy) in 6 of them, by at most 0.8 eV. The larger ones among them had had about 50 to 65 starts on PET-MAD, where later ones have 112."], "first_starts_that_became_something_else_on_PET-MAD": {"cyclo[C(CCH)CCHCHCH]* + H*": 1, "[C]1[CH][CH]2[CH][CH][C]1[CH]2*": 1, "cyclo[C(CCH)CHCCHCH]* + H*": 1, "cyclo[CCH(CCH)CHCHCH]*": 1}, "formation_energy_eV": {"reaction": "7 CH4(g) → cyclo[C(CCH)CHCHCHCH]* + 11.5 H2(g)", "rev-vdW-DF2": 7.72, "r²SCAN+rVV10": 8.55, "optB88-vdW": 7.86, "RPBE": 9.93, "range": "2.21 eV, 26% of their mean size (0.83 eV without RPBE)", "signs": "agree"}, "in_rev-vdW-DF2": {"bonded": "C to 2 Al and 1 Ir (×2); C to 1 Ir (×2)", "bonds_to_the_slab_Å": {"C1–Ir(s)": [2.1], "C1–Al(s)": [2.26, 2.45], "C3–Ir(s)": [2.08], "C3–Al(s)": [2.24, 2.37], "C4–Ir(s)": [2.31], "C5–Ir(s)": [2.25]}, "own_bonds_Å": {"C1–C3": 1.38, "C3–C4": 1.44, "C4–C5": 1.51, "C5–C7": 1.46, "C7–C9": 1.39, "C4–C11": 1.43, "C9–C11": 1.42}, "bader_charge_e": -1.07, "bader_charges_e": {"C1": -0.42, "C3": -0.56, "C4": -0.06, "C5": -0.11, "C7": -0.07, "C9": -0.07, "C11": -0.06}, "work_function_eV": {"clean": 5.22, "with_it": 4.38}, "d_band_centre_of_the_bonded_atoms_when_clean_eV": -1.69, "largest_move_of_a_slab_atom_Å": 0.27, "wavenumbers_cm-1": "70 98 160 200 238 279 339 415 503 548 571 620 661 751 802 805 816 826 857 883 1004 1019 1072 1100 1112 1190 1230 1322 1369 1423 1491 2991 3018 3114 3119 3140", "poses_and_their_eV_above_it_on_the_structures_mesh": [["C to 1 Al and 1 Ir (×2); C to 1 Al (×2); C to 1 Ir (×3)", -0.01], ["C to 2 Al and 1 Ir (×2); C to 1 Ir (×2)", 0.0], ["C to 2 Ir; C to 1 Al and 1 Ir; C to 1 Al; C to 1 Ir (×4)", 0.06]], "structure_Å": "C1 0.00 0.00 1.40; H2 0.49 -0.06 2.39; C3 -1.13 0.79 1.34; C4 -1.71 1.94 2.00; C5 -1.02 3.27 2.02; H6 0.00 3.30 2.44; C7 -2.01 4.16 2.61; H8 -1.81 5.21 2.84; C9 -3.19 3.48 2.88; H10 -4.10 3.92 3.27; C11 -3.02 2.11 2.52; H12 -3.74 1.31 2.66; Al(s) 0.32 1.57 -0.19; Al(s) -1.67 -1.05 -0.05; Ir(s) 1.01 -0.96 -0.17; Ir(s) -2.39 1.49 -0.17; Ir(s) -0.79 3.91 -0.12"}, "run_times": ["a search for a fragment's poses with the learned potential PET-MAD (76 atoms): 359 s on 16 vCPUs (AMD EPYC).", "relaxations with a learned potential, and not DFT (76 atoms): 33 s on one shared H100.", "rev-vdW-DF2 relaxation of a slab, 6 runs (64 to 76 atoms): 18 to 268 s each on 16 vCPUs (AMD EPYC, Intel Xeon).", "rev-vdW-DF2 single point on a slab, with a search for lower electronic states, 4 runs (64 to 76 atoms): 18 to 409 s each on 16 vCPUs (AMD EPYC, Intel Xeon).", "r²SCAN+rVV10 single point on a slab, with a search for lower electronic states, 2 runs (64 to 76 atoms): 67 to 225 s each on 16 vCPUs (AMD EPYC, Intel Xeon).", "optB88-vdW single point on a slab, with a search for lower electronic states, 2 runs (64 to 76 atoms): 24 to 38 s each on 16 vCPUs (AMD EPYC).", "RPBE single point on a slab, with a search for lower electronic states, 2 runs (64 to 76 atoms): 18 to 25 s each on 16 vCPUs (AMD EPYC).", "rev-vdW-DF2 force constants of an adsorbate by finite differences in the DFT code, 2 runs (76 atoms): 389 to 732 s each on 16 vCPUs (AMD EPYC)."]}